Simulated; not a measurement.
{"formula": "BaGa2TeO6", "space_group": "C2/c", "property": "refractive index and optical absorption", "method": {"name": "r²SCAN by independent particles, moved to HSE06's gap, without excitons, local fields, phonons or spin–orbit coupling", "program": "dft", "known_error": "In our tests on 54 crystals with direct gaps over 1.2 eV, it missed the refractive index measured below the gap by 3% on average, while Abbe numbers were about a quarter too high, and absorption near the edge was often only half the measured."}, "notes": ["Local fields, which are strong in a molecule or a molecular ion, would lower the index most along its bonds, and can halve the birefringence. If p, d or f levels of Te form a band edge, spin–orbit coupling mixes them, which can brighten a weak or forbidden transition, though not one that parity forbids, and can shrink the spread between polarisations.", "Coordinates of k are in the reciprocal axes of the conventional cell.", "The remaining notes are on the crystal's structure and ground state.", "The gap in r²SCAN is typically 20 to 30% too narrow, by our tests."], "structure": {"cell": {"a": 10.801, "b": 10.043, "c": 6.039, "beta": 107.36}, "sites": [["Ba", "4e", 0, 0.1554, 0.25], ["Ga", "8f", 0.2222, 0.0924, 0.816], ["Te", "4e", 0, 0.6346, 0.25], ["O", "8f", 0.1098, 0.3542, 0.0951], ["O", "8f", 0.1155, 0.2403, 0.6821], ["O", "8f", 0.1705, 0.0149, 0.0518]], "relaxed_in": "r²SCAN", "starting_structure": "a calculated one from the Alexandria database"}, "values": {"refractive_index_at_long_wavelengths": 1.87, "electronic_permittivity": 3.5, "refractive_index_at_589_nm": 1.91, "refractive_index_at_589_nm_by_polarisation": {"along b": 1.86, "at 20° from a": 1.9, "at 37° from c": 1.98}, "birefringence_at_long_wavelengths": 0.109, "birefringence_at_589_nm": 0.119, "abbe_number": 30, "onset_of_direct_absorption_at_1_per_μm_eV": 4.47, "onset_above_band_gap_eV": 0.03, "onset_of_direct_absorption_at_10_per_μm_eV": 4.78, "direct_absorption_at_589_nm_per_μm": 0, "efficiency_of_an_ideal_solar_cell_0.5_μm_thick_by_direct_absorption_percent": 0.0}, "ground_state": {"method": "r²SCAN", "program": "dft", "energy_above_hull_meV_per_atom": 74, "magnetic_order": "none"}, "notes_on_the_results": {"notes": ["Every transition is moved up by 0.92 eV, which makes the least direct gap 4.47 eV, as in HSE06. The band gap in HSE06 is 4.44 eV, and without phonons nothing is absorbed between the two.", "The transition across r²SCAN's least direct gap, at a point near k = (0, 0.69, 0), is weak: its Kane energy 2|p|²/m is 0.40 eV, as a mean over polarisations. The first transition at that point whose mean Kane energy is 1 eV or more lies 1.57 eV higher.", "Some polarisation reaches 1 per μm at 4.47 eV, and at 4.60 eV all of them do, a spread of 0.13 eV. The first polarisation lies nearly perpendicular to the bc plane and the last along c, 86° apart.", "Up to 11 eV, the mean ε₂, smoothed by 0.1 eV, has peaks of 1.4 at 4.9 eV, 2.9 at 6.1 eV, 3.2 at 8.2 eV and 3.3 at 9.3 eV.", "The onsets share the error of HSE06's gap. In our tests on crystals other than halides to which it gave 4 to 6 eV, HSE06 missed 14 measured band gaps by 0.4 eV on average, nearly always too narrow, and 28 edges of absorption by as much, either way."]}, "run_times": {"this_property": ["HSE06 single point with band energies (20 atoms, 18 k-points, bands at 6 k-points): 23 s on 16 vCPUs (AMD EPYC).", "r²SCAN single point with independent-particle optics (20 atoms, 48 k-points, 24-point k-mesh for the optics, 163 bands, k·p interpolation between the k-points): 44 s on 4 vCPUs (AMD EPYC).", "r²SCAN single point with independent-particle optics (20 atoms, 48 k-points, 1 k-point for the optics, 47 empty bands): 20 s on 4 vCPUs (AMD EPYC).", "Together these used 10 vCPU-minutes."]}}